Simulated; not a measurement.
{"formula": "FePdBr7", "space_group": "Pc", "property": "magnetic ground state among collinear orders", "method": {"name": "r²SCAN+U+rVV10 (U = 2.5 eV on Fe)", "program": "dft", "known_error": "On oxides and halides with a U in our tests, it told rightly whether a magnet has a net moment or is an antiferromagnet in 158 of 184, missed measured ordered moments by 0.3 μB on average, and gave an order to 10 of 11 that really have none. Its competing phases and elements may have used any of our builds. Put on one zero, their energies agreed within 0.13 meV per atom in nine of ten, but about one magnetic run in fifty ended in another state."}, "notes": ["The moments are spins alone, and a site's is that within a sphere whose radius is about 0.4 of its atom's shortest bond.", "A label such as Br2 counts that element's sites, in the structure's order.", "In our tests on five chlorides and bromides, the gap in r²SCAN with a U was up to 1.5 eV too narrow."], "caution": "Some of these results are doubtful; see the notes after them.", "structure": {"cell": {"a": 6.346, "b": 6.278, "c": 14.136, "beta": 101.12}, "sites": [["Fe", "2a", 0, -0.0009, 0], ["Pd", "2a", 0.2293, 0.4189, 0.6348], ["Br", "2a", 0.1153, 0.3563, 0.253], ["Br", "2a", 0.3386, 0.1695, 0.5047], ["Br", "2a", 0.4509, 0.2208, 0.7644], ["Br", "2a", 0.5315, 0.3527, 0.1283], ["Br", "2a", 0.761, 0.1227, 0.3657], ["Br", "2a", 0.9105, 0.1655, 0.6397], ["Br", "2a", 0.9856, 0.3749, 0.9888]], "relaxed_in": "r²SCAN+U+rVV10 (U = 2.5 eV on Fe)", "starting_structure": "a calculated one from the Open Quantum Materials Database"}, "values": {"magnetic_order": "antiferromagnetic", "kind_of_order_is_decided_in_this_method": true, "net_moment_μB_per_formula_unit": 0.0, "site_moments_μB": {"Fe": [3.84, -3.84], "Br2": [0.13, -0.13], "Br5": [0.15, -0.15], "Br6": [0.13, -0.13], "Br7": [0.1, -0.1]}, "list_of_orders": [{"order": "the ground state's order (spins opposed in none of the Fe–Fe pairs at 6.28 Å, all at 6.34 Å and none at 7.07 Å)", "energy_meV_per_magnetic_atom": -5.2}, {"order": "spins opposed in none of the Fe–Fe pairs at 6.28 Å, none at 6.34 Å and all at 7.07 Å", "energy_meV_per_magnetic_atom": -3.8}, {"order": "spins opposed in none of the Fe–Fe pairs at 6.28 Å, all at 6.34 Å and half at 7.07 Å", "energy_meV_per_magnetic_atom": -3.4}, {"order": "spins opposed in all of the Fe–Fe pairs at 6.28 Å, all at 6.34 Å and all at 7.07 Å", "energy_meV_per_magnetic_atom": -3.4}, {"order": "parallel spins", "energy_meV_per_magnetic_atom": 0}]}, "ground_state": {"method": "r²SCAN+U+rVV10", "program": "dft", "energy_above_hull_meV_per_atom": 102}, "notes_on_the_results": {"notes": ["By their coarse meshes of k-points, the list's energies can be several meV off.", "The crystal's relaxation moved far from the starting structure.", "Spins are parallel out to 6.28 Å, and opposed in all of the Fe–Fe pairs at 6.35 Å and in none at 7.07 Å. The spins form alternating (100) layers, 6.2 Å apart. With its spins parallel, the net moment is 5.00 μB per formula unit, which counts the spin outside the spheres too.", "This is the lowest state found from 18 collinear starts. The list's distances and energies, per Fe, are from rougher runs with fewer k-points, on the structure relaxed from parallel spins. With the two compared states relaxed and with the full k-points, this state lies 5.6 meV per Fe below parallel spins. The list leaves out further states, from −2.0 up."]}}